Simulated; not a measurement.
{"formula": "Hf2ZrN", "space_group": "Cmmm", "property": "relaxed structure and formation energy", "method": {"name": "r²SCAN", "program": "dft", "known_error": "On compounds other than oxides and halides in our tests, it missed measured formation enthalpies by 0.06 eV per atom and volumes by 1.6% on average. Its competing phases and elements may have used one too. Put on one zero, their energies agreed within 0.13 meV per atom in nine of ten, but about one magnetic run in fifty ended in another state."}, "notes": ["A learned potential took the relaxation's first steps, and DFT finished it. No distortion of lower symmetry was looked for, except any that an order of spins or orbitals brings, so the crystal may be unstable against one.", "The values with spin–orbit coupling rest on a further run, with no atom moved. All the others leave it out.", "The hull is built from a list of measured and predicted phases of these elements, in the same method. Most of those were relaxed by a learned potential and then loosely by DFT, which in a few left the potential's cell as it was.", "In our tests the cohesive energies of 22 transition metals missed by 0.4 eV per atom on average, and a compound carries its elements' errors in proportion.", "The states at the Fermi level are averaged over about 0.1 eV.", "The formation energy is relative to hcp Hf, ω-Zr (lower in r²SCAN than its usual form) and N₂ molecules.", "Our list of phases has no other structure of this formula, so none was compared."], "structure": {"cell": {"a": 4.859, "b": 9.08, "c": 3.2}, "sites": [["Hf", "4i", 0, 0.1615, 0], ["Zr", "2c", 0.5, 0, 0.5], ["N", "2d", 0, 0, 0.5]], "relaxed_in": "r²SCAN", "before_relaxation": {"source": "a calculated one, made by putting other elements into a structure from the Materials Project or the Crystallography Open Database and relaxing it with the learned potential PET-OMat", "space_group": "Cmmm", "cell": {"a": 4.857, "b": 9.149, "c": 3.191}, "sites": [["Hf", "4i", 0, 0.161, 0], ["Zr", "2c", 0.5, 0, 0.5], ["N", "2d", 0, 0, 0.5]]}}, "values": {"formation_energy_eV_per_atom": -1.042, "energy_above_hull_meV_per_atom": 6, "cohesive_energy_eV_per_atom": 6.84, "band_gap_eV": 0.0, "states_at_fermi_level_per_eV_per_atom": 0.4, "unenhanced_sommerfeld_coefficient_mJ_per_K2_per_mol_of_atoms": 0.93, "density_g_per_cm3": 10.87, "volume_Å3_per_atom": 17.65, "magnetic_order": "none", "formation_energy_with_spin_orbit_eV_per_atom": -1.042, "band_gap_with_spin_orbit_eV": 0.0, "states_at_fermi_level_with_spin_orbit_per_eV_per_atom": 0.4, "dimensions_of_bonding": 3, "is_polar": false, "nearest_neighbours_Å": {"Hf–N": 2.17, "Zr–N": 2.43}, "neighbours": {"Hf": "2 N at 2.17 Å (95° apart), 5 Hf (2 at 2.91, 1 at 2.93 and 2 at 3.20 Å) and 6 Zr (4 at 3.26 and 2 at 3.46 Å)", "Zr": "2 N at 2.43 Å (180° apart), 2 Zr at 3.20 Å and 12 Hf (8 at 3.26 and 4 at 3.46 Å)", "N": "4 Hf at 2.17 Å and 2 Zr at 2.43 Å [NHf₄Zr₂ octahedron, angles 85 to 95°]"}, "lowest_mixture_of_other_formulas": [{"formula": "Hf3N", "space_group": "P6_322", "share_of_atoms": 0.625, "formation_energy_eV_per_atom": -1.051, "structure_is_from": "Alexandria"}, {"formula": "Zr2N", "space_group": "P4_2/mnm", "share_of_atoms": 0.281, "formation_energy_eV_per_atom": -1.38, "structure_is_from": "the Materials Project"}, {"formula": "HfZr2", "space_group": "P6/mmm", "share_of_atoms": 0.094, "formation_energy_eV_per_atom": -0.03, "structure_is_from": "OQMD"}], "energy_above_that_mixture_meV_per_atom": 6}, "notes_on_the_results": {"notes": ["The relaxed crystal is itself among the listed phases, one from Alexandria.", "No lower state came from starting with parallel or opposed spins."]}, "run_times": {"relaxation_and_ground_state": ["r²SCAN single point, 11 runs: from 6 s (4 atoms, 480 k-points, light settings) to 19 s (8 atoms, 216 k-points, spin-polarised, light settings) on 4 vCPUs (AMD EPYC), summing to 2.0 min.", "r²SCAN relaxation (4 atoms, 540 k-points, 6 steps): 11 s on 4 vCPUs (AMD EPYC).", "r²SCAN relaxation (4 atoms, 3,000 k-points, 5 steps): 17 s on 16 vCPUs (AMD EPYC).", "r²SCAN single point with band energies (4 atoms, 648 k-points, bands at 486 k-points): 14 s on 4 vCPUs (AMD EPYC).", "r²SCAN single point with density of states (4 atoms, 2,400 k-points): 18 s on 4 vCPUs (AMD EPYC).", "r²SCAN+SOC single point with density of states (4 atoms, 2,400 k-points): 23 s on 16 vCPUs (AMD EPYC).", "Together these used 22 vCPU-minutes."]}}